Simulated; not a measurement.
{"formula": "C4H6N4", "space_group": "C2/c", "property": "relaxed structure and formation energy", "method": {"name": "r²SCAN+rVV10", "program": "dft", "known_error": "On molecular and organic crystals with hydrogen in our tests, none with a Hubbard U, it put 14 formation energies 0.1 eV per atom below their measured enthalpies, and made volumes 5% too small, on average. Its competing phases and elements may have used any of our builds. Put on one zero, their energies agreed within 0.13 meV per atom in nine of ten, but about one magnetic run in fifty ended in another state."}, "notes": ["The hull is built from a list of measured and predicted phases of these elements, in the same method. Most of those were relaxed by a learned potential and then loosely by DFT, which in a few left the potential's cell as it was.", "The formation energy leaves out zero-point energy, which matters with so much hydrogen, and in our tests those of compounds rich in N–H bonds lay 0.06 to 0.19 eV per atom below their measured enthalpies.", "The cohesive energy is relative to free atoms, and not to free molecules.", "An organic compound can lie far above the hull and still keep, since its bonds change only over high barriers.", "The groups are judged by their atoms' distances, and leave out bonds to metals.", "A label such as C1 counts that element's sites, in the structure's order.", "The formation energy is relative to graphite, H₂ molecules and N₂ molecules.", "Our list of phases has no other structure of this formula, so none was compared.", "In a crystal of molecules, the gap in r²SCAN+rVV10 was typically 35 to 45% narrower than by G₀W₀ in our tests."], "structure": {"cell": {"a": 7.491, "b": 14.616, "c": 8.874, "beta": 103.96}, "sites": [["C", "8f", 0.0336, 0.2123, 0.3282], ["C", "8f", 0.0511, 0.4617, 0.8243], ["C", "8f", 0.064, 0.1269, 0.4054], ["C", "8f", 0.1035, 0.3763, 0.8975], ["H", "8f", 0.062, 0.2756, 0.3931], ["H", "8f", 0.0942, 0.4748, 0.3854], ["H", "8f", 0.0964, 0.0639, 0.6102], ["H", "8f", 0.1031, 0.1798, 0.6186], ["H", "8f", 0.2235, 0.0688, 0.9134], ["H", "8f", 0.2279, 0.1854, 0.9144], ["N", "8f", 0.0313, 0.0485, 0.3279], ["N", "8f", 0.0523, 0.2978, 0.8239], ["N", "8f", 0.1324, 0.1229, 0.5634], ["N", "8f", 0.2031, 0.3737, 0.0485]], "relaxed_in": "r²SCAN+rVV10", "before_relaxation": {"source": "a measured one from the Crystallography Open Database", "space_group": "C2/c", "cell": {"a": 7.817, "b": 14.628, "c": 9.197, "beta": 107.03}, "sites": [["C", "8f", 0.0306, 0.2134, 0.3262], ["C", "8f", 0.0508, 0.463, 0.8229], ["C", "8f", 0.0592, 0.1279, 0.4029], ["C", "8f", 0.1029, 0.3774, 0.8959], ["H", "8f", 0.055, 0.2694, 0.3862], ["H", "8f", 0.091, 0.4789, 0.3781], ["H", "8f", 0.098, 0.0713, 0.6036], ["H", "8f", 0.099, 0.1739, 0.6054], ["H", "8f", 0.234, 0.074, 0.9151], ["H", "8f", 0.241, 0.1774, 0.9199], ["N", "8f", 0.0299, 0.0495, 0.3281], ["N", "8f", 0.053, 0.2988, 0.8245], ["N", "8f", 0.1254, 0.1242, 0.5593], ["N", "8f", 0.2023, 0.375, 0.0463]]}}, "values": {"formation_energy_eV_per_atom": -0.049, "energy_above_hull_meV_per_atom": 179, "cohesive_energy_eV_per_atom": 4.62, "band_gap_eV": 2.26, "gap_is_direct": false, "least_direct_gap_eV": 2.28, "density_g_per_cm3": 1.55, "volume_Å3_per_atom": 8.42, "magnetic_order": "none", "covalent_groups_of_non_metals_per_formula_unit": {"C4H6N4": 1}, "dimensions_of_bonding": 0, "is_polar": false, "nearest_neighbours_Å": {"H–N": 1.02, "C–H": 1.08, "C–N": 1.33}, "neighbours": {"C1 and C2": "1 H at 1.08 Å and 2 C at 1.36 to 1.42 Å (C–C–C 118°)", "C3 and C4": "2 N at 1.33 to 1.37 Å and 1 C at 1.42 Å", "H1 and H2": "1 C at 1.08 Å", "H3, H4, H5 and H6": "1 N at 1.02 Å, facing 1 N at 2.04 to 2.25 Å (N–H···N 160 to 173°)", "N1 and N2": "1 C at 1.33 Å and 1 N at 1.35 to 1.36 Å (C–N–N 120°)", "N3 and N4": "2 H at 1.02 Å (113 to 114° apart) and 1 C at 1.37 Å"}, "lowest_mixture_of_other_formulas": [{"formula": "C3H6N6", "space_group": "P2_1/c", "share_of_atoms": 0.536, "formation_energy_eV_per_atom": -0.23}, {"formula": "NH3", "space_group": "P2_13", "share_of_atoms": 0.286, "formation_energy_eV_per_atom": -0.365, "structure_is_from": "the Materials Project"}, {"formula": "C", "share_of_atoms": 0.179}], "energy_above_that_mixture_meV_per_atom": 179}, "measured": ["Measured at 153 K: a = 7.817 Å, b = 14.628 Å, c = 9.197 Å and β = 107.03° (Gong and Krische, Journal of the American Chemical Society, 2005; COD 4111462). The relaxed volume is 6.2% smaller. In the measured cell, the relaxed fractional coordinates put every atom but H within 0.06 Å of its measured place, and every H within 0.16 Å. A measured place of H is often rough, above all where it was found with X-rays, which hardly see H and put it too near the atom that it is bonded to.", "Measured: volume 8.98 Å³/atom (153 K, diffraction)."], "notes_on_the_results": {"notes": ["DFT reaches this structure both by itself and after a learned potential has taken the relaxation's first steps. No distortion of lower symmetry was looked for, except any that an order of spins or orbitals brings, so the crystal may be unstable against one.", "Its volume ends 6% smaller than in the measured structure from which it began. The calculation leaves out thermal and zero-point expansion.", "The strongest bonds, judged by their lengths, form separate C₄H₆N₄ groups, and the shortest contact between those is H–N at 2.04 Å. Between atoms other than H it is N–N at 3.05 Å.", "The relaxed crystal is itself among the listed phases, and the Materials Project or the COD lists a sample in its space group.", "No moments survive from a start with parallel spins.", "The band gap is indirect, from Γ to a point near k = (0, 0.51, 0). At their nearest, the two edges' k-points lie 0.22 Å⁻¹ apart. The least direct gap lies at a point near k = (0, 0.34, 0). Here k is in the reciprocal axes of the conventional cell."]}, "run_times": {"relaxation_and_ground_state": ["The learned potential PET-MAD, first guess at the structure, which DFT may not use (56 atoms): 32 s on 4 vCPUs (AMD EPYC).", "r²SCAN+rVV10 single point, 2 runs (56 atoms, 3×3×3 k-mesh, spin-polarised): 12 to 20 s each on 16 vCPUs (Intel Xeon).", "r²SCAN+rVV10 relaxation, 5 runs (56 atoms): from 11 s (3×3×3 k-mesh, 2 steps) to 32 s (3×3×3 k-mesh, 14 steps) on 16 vCPUs (Intel Xeon), summing to 1.7 min.", "r²SCAN+rVV10 single point with band energies, 4 runs (56 atoms, 3×3×3 k-mesh): from 12 s (bands at 21 k-points) to 24 s (bands at 65 k-points) on 16 vCPUs (Intel Xeon), summing to 65 s.", "Together these used 55 vCPU-minutes."]}}